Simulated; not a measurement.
{"material": "amorphous Y₅₀Ta₃₄Al₁₆ oxide", "family": "amorphous high-κ oxides", "design": {"base": "Y", "second": "Ta", "second_percent": 34, "third": "Al", "third_percent": 16, "fourth": null, "fourth_percent": 0, "nitrogen": 0}, "nominal_atomic_percent": {"Al": 5.63, "O": 64.79, "Ta": 11.97, "Y": 17.61}, "method": "The learned potential PET-MAD-S 1.6 cooled 6 melts of about 100 atoms (starting temperature 4300 to 4500 K) at 95 to 99 K/ps, with its pressure corrected to DFT's, to 45% of their starting temperature, and then to 300 K in a few ps. r²SCAN+rVV10 then relaxed each glass's atoms and volume at 0 K. Springs kept the hot anions from pairing. So fast a quench leaves more disorder than a real glass has, and the composition may really crystallise or unmix. VASP then calculated the cells in r²SCAN+rVV10 at one k-point, without spin. A cell counts as relaxed if no force is over 0.15 eV/Å. A learned potential proposes how the ions follow a strain or a field, and directions in which it slides are pinned. That can leave one cell's modulus a fifth too high. The moduli are Voigt's averages, an upper bound. Neighbours are counted within 1.32 times the cation's usual distance to its three nearest anions, and their means are over the cations. The mean bond length averages each kind of bond's median. The formation energy is from the elements' crystals and molecules, whose runs had their own cutoff and k-meshes, with no correction. The electrons' responses are plain r²SCAN's. The spectrum is of independent electrons on a finer mesh, with the empty bands raised by HSE06's shift. Tauc's line is fitted where α is 30,000 to 200,000 per cm, and no gap is given where it ends well below the cells' lowest transitions. The index is at 633 nm, from ε∞ in a finite field, with that spectrum's dispersion.", "check_against_measurements": {"summary": "Against measurements on dense films and bulk glasses of oxides and oxynitrides, this method's mean error, and its root-mean-square error in a change, were: density 1% low and 5% (45 cases); Young's modulus 18% low and 21% (29 cases); index 1% high and 3% (34 cases); dielectric constant κ 3% low and 37% (76 cases); Tauc gap 13% low and 23% (31 cases, and 1 with no value). Over amorphous materials of all sorts, they were 1% high and 2% for 50 bond lengths, and 1% high and 13% for 53 coordination numbers. No formation energy or thermal conductivity was compared.", "properties": {"density": {"bar": "met", "least_change_taken_as_resolved": "12%"}, "Young's modulus": {"bar": "missed, with an error in a change of 21% (23% among films), against a bar of 11% and 64% for predicting no change", "least_change_taken_as_resolved": "26%"}, "refractive index": {"bar": "missed, with an error in a change of 4.1% among films, against a bar of 3.5% and 19% for predicting no change", "least_change_taken_as_resolved": "7%"}, "dielectric constant κ": {"bar": "missed, with an error in a change of 37% (45% among films), against a bar of 15% and 90% for predicting no change", "least_change_taken_as_resolved": "57%"}, "Tauc gap": {"bar": "missed, with an error in a change of 23%, against a bar of 9% and 39% for predicting no change", "least_change_taken_as_resolved": "26%"}, "mean bond length": {"bar": "missed, with an error in a change of 2.7% among films, against a bar of 2% and 22% for predicting no change", "least_change_taken_as_resolved": "4%"}, "mean coordination number": {"bar": "missed, with an error in a change of 13% (15% among films), against a bar of 10% and 69% for predicting no change", "least_change_taken_as_resolved": "17%"}}}, "density_g_per_cm3": {"mean": 6.203, "standard_error": 0.081, "cells": 6}, "youngs_modulus_gpa": {"mean": 111.36, "standard_error": 5.264, "cells": 6}, "refractive_index": {"mean": 2.009, "standard_error": 0.019, "cells": 4}, "static_dielectric_constant": {"mean": 17.462, "standard_error": 0.785, "cells": 4}, "tauc_gap_ev": {"mean": 5.062, "standard_error": 0.1, "cells": 4}, "mean_coordination": {"mean": 6.033, "standard_error": 0.041, "cells": 6}, "mean_bond_length_angstrom": {"mean": 2.148, "standard_error": 0.004, "cells": 6}, "formation_energy_ev_per_atom": {"mean": -3.487, "standard_error": 0.005, "cells": 6}, "reuss_lower_bound_on_youngs_modulus_gpa": 102.432, "neighbours": {"Al": {"O": {"number": 4.441, "median_distance_angstrom": 1.794}}, "O": {"Al": {"number": 0.387, "median_distance_angstrom": 1.794}, "Ta": {"number": 1.056, "median_distance_angstrom": 1.97}, "Y": {"number": 1.836, "median_distance_angstrom": 2.326}}, "Ta": {"O": {"number": 5.722, "median_distance_angstrom": 1.97}}, "Y": {"O": {"number": 6.755, "median_distance_angstrom": 2.326}}}, "spectrum": {"note": "Near and below the gap it includes the defect states that so fast a quench leaves.", "photon_energy_ev": [4.1, 4.6, 5.1, 5.6, 6.1, 6.6, 7.1, 7.6, 8.1], "epsilon_2": [0.0, 0.008, 0.071, 0.44, 1.508, 2.926, 3.805, 4.106, 4.154]}, "notes_on_the_results": {"remarks": ["HSE06's highest filled and lowest empty levels at Γ, which may be a defect's, lie 4.40, 4.59, 4.75, 5.28 eV apart in the cells. It puts the six levels on each side of the gap 1.08 eV further apart, on average, than r²SCAN does.", "Tauc's line is fitted to the cells' mean r²SCAN spectrum of independent electrons, raised by that much, where α is 30,000 to 200,000 cm⁻¹. α first reaches 10,000 cm⁻¹ at 5.20 eV and 100,000 cm⁻¹ at 5.85 eV.", "The cells' own indices are 2.015, 2.045, 2.022, 1.954, and those cells' mean density is 6.261 g/cm³."]}, "run_times": ["melt and quench on the learned potential PET-MAD-S 1.6 (with VASP's single points, to correct its pressure), 6 runs (97 to 102 atoms): 6,660 to 12,443 s each on 4 vCPUs (AMD EPYC).", "r²SCAN+rVV10 relaxation in VASP, 6 runs (97 to 102 atoms): 446 to 1,040 s each on 16 vCPUs (AMD EPYC, Intel Xeon).", "r²SCAN response to a field in VASP, 4 runs (97 to 102 atoms): 1,659 to 3,430 s each on 16 vCPUs (AMD EPYC).", "r²SCAN+rVV10 force constants in VASP, 4 runs (97 to 102 atoms): 491 to 987 s each on 16 vCPUs (AMD EPYC).", "r²SCAN+rVV10 elastic constants in VASP, 6 runs (97 to 102 atoms): 1,008 to 1,594 s each on 16 vCPUs (AMD EPYC, Intel Xeon).", "HSE06 levels in VASP, 4 runs (97 to 102 atoms): 348 to 423 s each on 16 vCPUs (AMD EPYC).", "r²SCAN optical spectrum in VASP, 4 runs (97 to 102 atoms): 720 to 1,250 s each on 16 vCPUs (AMD EPYC)."]}